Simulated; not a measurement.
{"formula": "Ra(OH)2·H2O", "space_group": "P2_1/m", "property": "relaxed structure and formation energy", "method": {"name": "r²SCAN", "program": "dft", "known_error": "On oxides and halides in our tests, it missed measured formation enthalpies by 0.07 eV per atom and volumes by 1% on average."}, "notes": ["The values with spin–orbit coupling rest on a further run, with no atom moved. All the others leave it out.", "The hull is built from a list of measured and predicted phases of these elements, in the same method. Most of those were relaxed by a learned potential and then loosely by DFT, which in a few left the potential's cell as it was.", "The formation energy leaves out zero-point energy, which matters with so much hydrogen.", "A label such as O1 counts that element's sites, in the structure's order.", "The formation energy is relative to bcc Ra, O₂ molecules and H₂ molecules.", "Nearly all the compounds of Ra from which the hull is built are copies of like elements' compounds, so a missing competing phase is likelier than usual.", "Radium has no stable isotope, so this crystal is radioactive.", "The gap in r²SCAN is typically 20 to 30% too narrow, by our tests."], "values": {"formation_energy_eV_per_atom": -1.576, "energy_above_hull_meV_per_atom": 0, "cohesive_energy_eV_per_atom": 3.99, "band_gap_eV": 4.56, "gap_is_direct": true, "least_direct_gap_eV": 4.56, "density_g_per_cm3": 5.06, "volume_Å3_per_atom": 11.4, "magnetic_order": "none", "formation_energy_with_spin_orbit_eV_per_atom": -1.575, "band_gap_with_spin_orbit_eV": 4.52, "least_direct_gap_with_spin_orbit_eV": 4.53, "dimensions_of_bonding": 3, "is_polar": false, "nearest_neighbours_Å": {"O–H": 0.96, "Ra–O": 2.72}, "neighbours": {"Ra": "9 O at 2.72 to 3.16 Å [1 more O at 3.56 Å]", "O1 and O3": "1 H at 0.96 to 0.97 Å and 3 Ra at 2.72 to 3.04 Å", "O2": "2 H at 1.01 Å (106° apart) and 3 Ra (1 at 2.93 and 2 at 3.16 Å)", "H1": "1 O at 0.97 Å, facing 2 O at 2.77 Å (O–H···O 124°, beyond van der Waals contact)", "H2": "1 O at 0.96 Å, facing 1 O at 2.40 Å (O–H···O 168°)", "H3": "1 O at 1.01 Å, facing 1 O at 1.64 Å (O–H···O 168°)"}, "lowest_mixture_of_other_formulas": [{"formula": "Ra(OH)2·3H2O", "space_group": "Pnma", "share_of_atoms": 0.583, "formation_energy_eV_per_atom": -1.364, "structure_is_by_analogy": true}, {"formula": "Ra(OH)2", "space_group": "P2_1/c", "share_of_atoms": 0.417, "formation_energy_eV_per_atom": -1.869, "structure_is_by_analogy": true}], "energy_above_that_mixture_meV_per_atom": -2}, "structure": {"cell": {"a": 6.388, "b": 4.291, "c": 7.304, "beta": 114.41}, "sites": [["Ra", "2e", 0.1312, 0.25, 0.2877], ["O", "2e", 0.2108, 0.25, 0.7252], ["O", "2e", 0.6209, 0.25, 0.3732], ["O", "2e", 0.7861, 0.25, 0.9122], ["H", "2e", 0.2627, 0.25, 0.8695], ["H", "2e", 0.6234, 0.25, 0.8786], ["H", "4f", 0.3294, 0.5635, 0.682]], "relaxed_in": "r²SCAN", "before_relaxation": {"source": "a guess, made by putting other elements into another crystal's structure, with its cell estimated from like compounds, by learned potentials and a fit to DFT's volumes", "space_group": "P2_1/m", "cell": {"a": 6.392, "b": 4.269, "c": 7.297, "beta": 114.39}, "sites": [["Ra", "2e", 0.0956, 0.25, 0.2848], ["O", "2e", 0.2521, 0.25, 0.7566], ["O", "2e", 0.61, 0.25, 0.3754], ["O", "2e", 0.8059, 0.25, 0.8924], ["H", "2e", 0.3085, 0.25, 0.9022], ["H", "2e", 0.6405, 0.25, 0.8494], ["H", "4f", 0.353, 0.561, 0.689]]}}, "notes_on_the_results": {"notes": ["DFT reaches this structure both by itself and after a learned potential has taken the relaxation's first steps. No distortion of lower symmetry was looked for, except any that an order of spins or orbitals brings, so the crystal may be unstable against one.", "Through its 9 O, Ra shares faces with 2 Ra, and edges with 6 Ra.", "Another structure of this formula, one built by analogy with a form of BaO₃H₄, in space group Pmc2_1, is level with the crystal, and has nearly the same volume.", "No moments survive from a start with parallel spins.", "The band gap is direct, at Γ. The valence bands are as high at a point near k = (0, 0.4, 0.47), to within 0.01 eV. Here k is in the reciprocal axes of the conventional cell."]}, "run_times": {"relaxation_and_ground_state": ["The learned potential PET-MAD, first guess at the structure, which DFT may not use (16 atoms): 18 s on 4 vCPUs (AMD EPYC).", "r²SCAN single point, 4 runs (16 atoms): from 10 s (36 k-points) to 44 s (48 k-points, spin-polarised) on 4 vCPUs (Intel Xeon), summing to 1.8 min.", "r²SCAN relaxation, 2 runs (16 atoms, 48 k-points): 6 s (2 steps) and 28 s (17 steps) on 16 vCPUs (Intel Xeon).", "r²SCAN relaxation (16 atoms, 36 k-points, 8 steps): 53 s on 4 vCPUs (Intel Xeon).", "r²SCAN single point with band energies (16 atoms, 48 k-points, bands at 129 k-points): 6 s on 16 vCPUs (Intel Xeon).", "r²SCAN single point with band energies (16 atoms, 48 k-points, bands at 21 k-points): 15 s on 4 vCPUs (Intel Xeon).", "r²SCAN+SOC single point with band energies (16 atoms, 36 k-points, bands at 13 k-points): 27 s on 16 vCPUs (Intel Xeon).", "Together these used 31 vCPU-minutes."]}}